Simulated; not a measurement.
{"formula": "Ga4Al2O9", "space_group": "P-3c1", "property": "electric field gradients and quadrupole couplings", "method": {"name": "r²SCAN", "program": "dft", "known_error": "In our tests on 74 crystals, 83 quadrupole couplings of various elements lay typically 10% from the measured ones, and within 25% four times in five, though small ones can be far off."}, "notes": ["The gradients are for atoms at rest. Vzz is the tensor's principal value of largest size. A coupling is the size of eQVzz/h, for the isotope's tabulated quadrupole moment Q (Stone, IAEA, INDC(NDS)-0833, 2021). A site's number counts its element's sites in the structure's order.", "The remaining notes are on the crystal's structure and ground state.", "The gap in r²SCAN is typically 20 to 30% too narrow, by our tests."], "values": {"sites": {"Ga1": {"Vzz_1e21_V_per_m2": 2.88, "asymmetry": 0.0, "isotope": "69Ga", "quadrupole_coupling_size_MHz": 11.9, "highest_NQR_line_MHz": 5.96}, "Ga2": {"Vzz_1e21_V_per_m2": 2.34, "asymmetry": 0.0, "isotope": "69Ga", "quadrupole_coupling_size_MHz": 9.67, "highest_NQR_line_MHz": 4.84}, "Al": {"Vzz_1e21_V_per_m2": 0.57, "asymmetry": 0.0, "Vzz_axis": "along c", "isotope": "27Al", "quadrupole_coupling_size_MHz": 2.01, "highest_NQR_line_MHz": 0.604}, "O1": {"Vzz_1e21_V_per_m2": -5.1, "asymmetry": 0.63, "isotope": "17O", "quadrupole_coupling_size_MHz": 3.16, "highest_NQR_line_MHz": 0.888}, "O2": {"Vzz_1e21_V_per_m2": -4.58, "asymmetry": 0.75, "isotope": "17O", "quadrupole_coupling_size_MHz": 2.84, "highest_NQR_line_MHz": 0.782}}}, "structure": {"cell": {"a": 4.91, "c": 13.298}, "sites": [["Ga", "4d", "1/3", "2/3", 0.0228], ["Ga", "4d", "1/3", "2/3", 0.3121], ["Al", "4c", 0, 0, 0.1482], ["O", "6f", 0.2948, 0, 0.25], ["O", "12g", 0.0287, 0.3517, 0.9153]], "relaxed_in": "r²SCAN", "starting_structure": "a calculated one from the Alexandria database"}, "ground_state": {"method": "r²SCAN", "program": "dft", "energy_above_hull_meV_per_atom": 20, "magnetic_order": "none"}, "notes_on_the_results": {"notes": ["By Löwdin's projections, Al's p orbital along the axis of Vzz holds 0.40 electrons, and the two across it 0.41 each on average. These counts move charge from anions to cations, so they compare only between sites with like neighbours, and to about 0.03 electron. In our tests an imbalance of under 0.2 electron followed the gradient poorly."]}, "run_times": {"this_property": ["r²SCAN single point with electric field gradients (30 atoms, 144 k-points): 14 s on 4 vCPUs (AMD EPYC).", "r²SCAN single point (30 atoms, 144 k-points): 16 s on 4 vCPUs (AMD EPYC).", "Together these used 2.0 vCPU-minutes."]}}